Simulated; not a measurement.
{"formula": "SmPdP", "space_group": "P6_3/mmc", "property": "surface energy and work function", "of": {"face": "(1 0 -1 0)", "termination": "PdP, with 2 Sm at 1.21 Å beneath it as cut"}, "method": {"name": "r²SCAN on a slab", "program": "our DFT code", "known_error": "In our r²SCAN tests, work functions were 0.2 eV too low on average and up to 0.7 (37 faces of 16 crystals), and five elements' mean surface energies within 21% of measurement; compounds' are untested."}, "notes": ["The surface stress is rough: in our test on one face of a metal, it went from 0.8 to 1.9 N/m with the mesh and the thickness.", "The cut breaks 12.3 Pd–P (2.42 Å), 12.3 Sm–P (3.10 Å) and 12.3 Sm–Pd (3.10 Å) bonds per nm², for the two new faces together.", "The slab is bare and stoichiometric. A learned potential (PET-OMat) chose its cut and starting positions, from which r²SCAN relaxed it. A reconstruction may have been missed, and no other thickness was tried.", "The remaining notes are on the crystal's structure and ground state.", "Sm is calculated as trivalent, with its 4f electrons held in the core, so their moment and levels are left out. Its PAW file is pslibrary's, regenerated with an added f projector that was set by agreement with VASP."], "structure": {"cell": {"a": 4.184, "c": 7.748}, "sites": [["Sm", "2a", 0, 0, 0], ["Pd", "2c", "1/3", "2/3", 0.25], ["P", "2d", "1/3", "2/3", 0.75]], "relaxed_in": "r²SCAN", "starting_structure": "a calculated one from the Materials Project", "slab": {"atoms": 24, "thickness_A": 14.5, "surface_cell": {"a": 4.18, "b": 7.75, "gamma": 90.0}}}, "values": {"surface_energy_J_per_m2": 1.55, "work_function_eV": 4.09, "tensile_surface_stress_averaged_over_directions_N_per_m": 1.6, "outer_atoms_move_out_from_slab_middle_A": {"Pd": -0.1, "P": -0.12}}, "ground_state": {"method": "r²SCAN", "program": "our DFT code", "energy_above_hull_meV_per_atom": 0, "magnetic_order_without_4f_moments": "none"}, "notes_on_the_results": {"notes": ["Another cut of this face gives 1.67 J/m²."]}, "run_times": {"this_property": ["The learned potential PET-OMat, first guess at the structure, which DFT may not use (6 atoms): 9 s on 4 vCPUs (Intel Xeon).", "The learned potential PET-OMat, screening and relaxations of candidate slabs, 3 runs (at most 112 atoms): from 25 s (1 face) to 2.4 min (13 faces) on 16 vCPUs (Intel Xeon), summing to 3.2 min.", "Our DFT code, r²SCAN relaxation in a fixed cell, 4 runs (cell with vacuum): from 23 s (24 atoms, 45 k-points, 5 steps) to 2.2 min (30 atoms, 36 k-points, 6 steps) on 16 vCPUs, summing to 3.6 min.", "Our DFT code, r²SCAN single point, 5 runs: from 18 s (12 atoms, 936 k-points) to 56 s (24 atoms, 104 k-points, cell with vacuum) on 16 vCPUs (AMD EPYC), summing to 2.9 min.", "Our DFT code, r²SCAN single point, 2 runs (6 atoms): 42 s (1,638 k-points) and 2.0 min (1,950 k-points) on 4 vCPUs (Intel Xeon).", "Together these used 2.8 vCPU-hours.", "These runs were for 4 cuts of its faces together."]}}